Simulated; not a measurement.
{"formula": "Na3Ho2ErS6", "space_group": "C2/m", "property": "relaxed structure and formation energy", "method": {"name": "r²SCAN", "program": "our DFT code", "known_error": "On compounds of trivalent lanthanides with 4f in the core in our tests, it missed measured volumes by 1.5% and five formation enthalpies by 0.1 eV per atom on average. Its competing phases and elements may have used any of our builds. Put on one zero, their energies agreed within 0.13 meV per atom in nine of ten, but about one magnetic run in fifty ended in another state."}, "notes": ["A learned potential took the relaxation's first steps, and DFT finished it. No distortion of lower symmetry was looked for, except any that an order of spins or orbitals brings, so the crystal may be unstable against one.", "The hull is built from a list of measured and predicted phases of these elements, in the same method. Most of those were relaxed by a learned potential and then loosely by DFT, which in a few left the potential's cell as it was.", "A label such as Na1 counts that element's sites, in the structure's order.", "The formation energy is relative to bcc Na, hcp Ho (taken without spin, though weak 5d moments would lower that metal by about 20 meV per atom in r²SCAN with 4f frozen), hcp Er (taken without spin, though weak 5d moments would lower that metal by about 20 meV per atom in r²SCAN with 4f frozen) and orthorhombic S₈.", "Our list of phases has no other structure of this formula, so none was compared.", "Ho and Er are calculated as trivalent, with their 4f electrons held in the core, so those moments and levels are left out. Their PAW files are pslibrary's, regenerated with an added f projector that was set by agreement with VASP.", "Holding 4f in the core leaves false steps in formation energy from one lanthanide to the next. The energy above the hull mostly cancels these steps. A frozen 4f shell overstates the lanthanides' contraction. In our r²SCAN tests against measured cells, insulators' volumes were typically 2% too large with Pr or Nd and 1 to 2% too small with Dy to Tm, against 0.5% too large with Y, La or Lu.", "The gap in r²SCAN is usually too narrow, but the 4f levels that are left out, above all Pr's and Tb's, can really lie inside a wide gap, and make the real one narrower still."], "values": {"formation_energy_eV_per_atom": -2.152, "energy_above_hull_meV_per_atom": 0, "band_gap_eV": 2.69, "gap_is_direct": false, "least_direct_gap_eV": 3.07, "density_g_per_cm3": 4.72, "volume_Å3_per_atom": 22.26, "magnetic_order_without_4f_moments": "none", "dimensions_of_bonding": 3, "is_polar": false, "nearest_neighbours_Å": {"Er–S": 2.72, "Ho–S": 2.73, "Na–S": 2.9}, "neighbours": {"Na1": "6 S (4 at 2.90 and 2 at 2.91 Å) [NaS₆ octahedron, angles 85 to 95°]", "Na2": "6 S (4 at 2.90 and 2 at 2.91 Å) [NaS₆ octahedron, angles 85 to 95°]", "Ho": "6 S at 2.73 Å [HoS₆ octahedron]", "Er": "6 S at 2.72 Å [ErS₆ octahedron]", "S1": "1 Er at 2.72 Å, 2 Ho at 2.73 Å and 3 Na (2 at 2.90 and 1 at 2.91 Å)", "S2": "1 Er at 2.72 Å, 2 Ho at 2.73 Å and 3 Na (2 at 2.90 and 1 at 2.91 Å)"}, "shortest_distances_of_other_pairs_Å": {"Na–Na": 3.94, "Ho–Ho": 3.94, "Ho–Er": 3.94}, "lowest_mixture_of_other_formulas": [{"formula": "NaHoS2", "space_group": "R-3m", "share_of_atoms": 0.667, "formation_energy_eV_per_atom": -2.152, "structure_is_from": "the Materials Project"}, {"formula": "NaErS2", "space_group": "R-3m", "share_of_atoms": 0.333, "formation_energy_eV_per_atom": -2.153, "structure_is_from": "the Materials Project"}], "energy_above_that_mixture_meV_per_atom": 0}, "structure": {"cell": {"a": 6.829, "b": 11.83, "c": 6.993, "beta": 109}, "sites": [["Na", "2a", 0, 0, 0], ["Na", "4g", 0, 0.3333, 0], ["Ho", "4h", 0, 0.1666, 0.5], ["Er", "2d", 0, 0.5, 0.5], ["S", "4i", 0.2434, 0, 0.7269], ["S", "8j", 0.2418, 0.3339, 0.7269]], "relaxed_in": "r²SCAN", "before_relaxation": {"source": "a calculated one from the Alexandria database", "space_group": "C2/m", "cell": {"a": 6.859, "b": 11.88, "c": 7.06, "beta": 108.89}, "sites": [["Na", "2a", 0, 0, 0], ["Na", "4g", 0, 0.3333, 0], ["Ho", "4h", 0, 0.1667, 0.5], ["Er", "2d", 0, 0.5, 0.5], ["S", "4i", 0.2428, 0, 0.7254], ["S", "8j", 0.2413, 0.3338, 0.7255]]}}, "notes_on_the_results": {"notes": ["Through its 6 S, each Na shares edges with 6 Na, 4 Ho and 2 Er, and corners with 4 Ho and 2 Er. Through its 6 S, Ho shares edges with 6 Na, 3 Ho and 3 Er, and corners with 6 Na. Through its 6 S, Er shares edges with 6 Na and 6 Ho, and corners with 6 Na.", "No moments survive from a start with parallel spins.", "The band gap is indirect, from Γ to the zone-boundary point k = (0.5, 0.5, −0.5). The least direct gap lies at a point near k = (0, 0.86, 0.01). Here k is in the reciprocal axes of the conventional cell."]}, "run_times": {"relaxation_and_ground_state": ["The learned potential PET-OMat, first guess at the structure, which DFT may not use (12 atoms): 6 s on 4 vCPUs (Intel Xeon).", "Our DFT code, r²SCAN single point, 2 runs (12 atoms): 14 s (32 k-points, spin-polarised) and 32 s (160 k-points) on 4 vCPUs (Intel Xeon).", "Our DFT code, r²SCAN relaxation (12 atoms, 32 k-points, 6 steps): 28 s on 4 vCPUs (Intel Xeon).", "Our DFT code, r²SCAN single point with band energies, 2 runs (12 atoms, 36 k-points): 10 s (bands at 92 k-points) and 11 s (bands at 62 k-points) on 16 vCPUs (Intel Xeon).", "Our DFT code, r²SCAN single point with band energies (12 atoms, 36 k-points, bands at 30 k-points): 14 s on 4 vCPUs (Intel Xeon).", "Together these used 12 vCPU-minutes."]}}